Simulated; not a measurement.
{"formula": "Ag3RuO4", "space_group": "P-1", "property": "magnetic ground state among collinear orders", "method": {"name": "r²SCAN", "program": "dft", "known_error": "On insulators without a U in our tests, it told rightly whether a magnet has a net moment or is an antiferromagnet in 124 of 135, missed measured ordered moments by 0.4 μB on average, and gave an order to 9 of 22 that really have none. Its competing phases and elements may have used any of our builds. Put on one zero, their energies agreed within 0.13 meV per atom in nine of ten, but about one magnetic run in fifty ended in another state."}, "notes": ["The moments are spins alone, and a site's is that within a sphere whose radius is about 0.4 of its atom's shortest bond. That holds only a third to three quarters of a 4d or 5d ion's spin.", "A label such as Ru3 counts that element's sites, in the structure's order."], "caution": "Some of these results are doubtful; see the notes after them.", "values": {"magnetic_order": "antiferromagnetic", "kind_of_order_is_decided_in_this_method": true, "net_moment_μB_per_formula_unit": 0.0, "site_moments_μB": {"Ru3": [1.3, -1.3], "Ru4": [1.3, -1.3], "Ru2": [1.37, -1.37], "Ru1": [1.38, -1.38], "O14": [0.14, -0.14], "O8": [0.15, -0.15], "O13": [0.08, -0.08], "O10": [0.16, -0.16], "O9": [0.18, -0.18], "O4": [0.2, -0.2], "O6": [0.1, -0.1], "O3": [0.12, -0.12], "O7": [0.17, -0.17], "O2": [0.18, -0.18], "O1": [0.14, -0.14], "O11": [0.11, -0.11], "O5": [0.11, -0.11], "O15": [0.04, -0.04], "O12": [0.03, -0.03]}, "list_of_orders": [{"order": "the ground state's order (spins opposed in half of the Ru–Ru pairs at 3.10 Å, all at 5.44 Å, none at 5.64 Å and half at 6.27 Å)", "energy_meV_per_magnetic_atom": -30}, {"order": "spins opposed in half of the Ru–Ru pairs at 3.10 Å, none at 5.44 Å, all at 5.64 Å and none at 6.27 Å", "energy_meV_per_magnetic_atom": -28}, {"order": "spins opposed in half of the Ru–Ru pairs at 3.10 Å, all at 5.44 Å, all at 5.64 Å and all at 6.27 Å", "energy_meV_per_magnetic_atom": -27}, {"order": "spins opposed in half of the Ru–Ru pairs at 3.10 Å, none at 5.44 Å, all at 5.64 Å and all at 6.27 Å", "energy_meV_per_magnetic_atom": -23}, {"order": "spins opposed in all of the Ru–Ru pairs at 3.10 Å, none at 5.44 Å, none at 5.64 Å and all at 6.27 Å", "energy_meV_per_magnetic_atom": -23}, {"order": "parallel spins", "energy_meV_per_magnetic_atom": 0}]}, "structure": {"cell": {"a": 8.975, "b": 9.061, "c": 12.087, "alpha": 103.61, "beta": 108.19, "gamma": 104.89}, "sites": [["Ag", "1a", 0, 0, 0], ["Ag", "1e", 0.5, 0.5, 0], ["Ag", "1f", 0.5, 0, 0.5], ["Ag", "1g", 0, 0.5, 0.5], ["Ag", "2i", 0.0414, 0.0493, 0.7388], ["Ag", "2i", 0.0923, 0.2975, 0.2342], ["Ag", "2i", 0.1349, 0.3696, 0.0085], ["Ag", "2i", 0.1359, 0.882, 0.5109], ["Ag", "2i", 0.1501, 0.3992, 0.7527], ["Ag", "2i", 0.1875, 0.691, 0.2406], ["Ag", "2i", 0.2818, 0.7973, 0.7211], ["Ag", "2i", 0.2853, 0.0212, 0.2517], ["Ag", "2i", 0.4282, 0.4358, 0.22], ["Ag", "2i", 0.4379, 0.1452, 0.7349], ["Ru", "2i", 0.253, 0.2815, 0.5175], ["Ru", "2i", 0.2645, 0.7357, 0.9846], ["Ru", "2i", 0.3742, 0.0981, 0.9993], ["Ru", "2i", 0.3981, 0.6213, 0.4996], ["O", "2i", 0.0332, 0.2726, 0.4241], ["O", "2i", 0.08, 0.5655, 0.8577], ["O", "2i", 0.14, 0.7809, 0.0826], ["O", "2i", 0.1903, 0.6006, 0.3915], ["O", "2i", 0.2008, 0.8825, 0.8923], ["O", "2i", 0.2029, 0.0607, 0.4209], ["O", "2i", 0.2098, 0.225, 0.6461], ["O", "2i", 0.2693, 0.1533, 0.1068], ["O", "2i", 0.2792, 0.1943, 0.8921], ["O", "2i", 0.319, 0.5244, 0.6069], ["O", "2i", 0.3522, 0.612, 0.0793], ["O", "2i", 0.3581, 0.3785, 0.409], ["O", "2i", 0.4196, 0.719, 0.8953], ["O", "2i", 0.4448, 0.8331, 0.6018], ["O", "2i", 0.4707, 0.9484, 0.0912], ["O", "2i", 0.4938, 0.3153, 0.6096]], "relaxed_in": "r²SCAN", "starting_structure": "a calculated one from the Materials Project"}, "ground_state": {"method": "r²SCAN", "program": "dft", "energy_above_hull_meV_per_atom": 23}, "notes_on_the_results": {"notes": ["By their coarse meshes of k-points, the list's energies can be several meV off.", "The crystal's relaxation began in space group C2/c with 64 atoms in the primitive cell, and didn't keep that symmetry.", "Another structure of this formula, a measured one (COD 2014613) in space group P4_122, lies 7 meV per atom below the crystal.", "Spins are opposed in half of the Ru1–Ru4 pairs at 3.11 Å and in half of the Ru2–Ru3 pairs at 3.12 Å.", "This is the lowest state found from 23 collinear starts. The list's distances and energies, per Ru, are from rougher runs with fewer k-points, on the structure relaxed from parallel spins. With the two compared states relaxed and with the full k-points, this state lies 35 meV per Ru below parallel spins. The list leaves out further states, from −20 up. In the list, the state at 0 is a metal.", "Without a U, the gap in r²SCAN of a compound with moments on an open d shell can be several times too narrow.", "The ground state leaves out spin–orbit coupling, which is strong on Ru, and can change or remove the moments, and with them the order and any gap."]}}